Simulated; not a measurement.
{"material": "AgMg(110) on CoSi₂(111) (fluorite structure)", "family": "metal films on silicides and a germanide", "design": {"metal": "AgMg(110)", "substrate": "CoSi2(111)"}, "interface": "AgMg(110) on CoSi₂(111) (fluorite structure)", "metal_structure": "caesium chloride", "model": "A clean film on a clean face, at 0 K. It is strained to a common cell with at least six of its atoms to a layer, and never to a smaller one or a multiple of that, even where the two lattices match, so it usually meets the face at many different sites. The work of adhesion is the work to part them, or twice the metal's surface energy if that is less. The contact angle follows from it by the Young–Dupré equation.", "method": "r²SCAN+rVV10 with PAW at 450 eV, in the DFT code. The learned potential PET-MAD searched for the face's reconstruction and the film's placing, and DFT relaxed the lowest that it found, with the ceramic's lower half held and the film's outer layers rigid. There is no dipole correction. Each material's crystal and surface energy, and an insulator's band edges, were calculated once beforehand, and aren't among this design's timed runs.", "check_against_measurements": {"summary": "No measurement of wetting was found for these crystals, so the values are unchecked. On insulating oxides and halides, the same method's changes were 0.73 J/m² off, against 0.84 for predicting none.", "properties": {}}, "warnings": ["The film is perfectly ordered, and none of its elements is let gather at a face. Its contact angle is only formal."], "work_of_adhesion_J_per_m2": 2.18, "work_to_part_J_per_m2": 2.39, "work_to_part_before_sides_relax_J_per_m2": 2.54, "work_to_part_by_PET_MAD_J_per_m2": 1.8, "given_back_as_sides_relax_J_per_m2": {"film": 0.05, "ceramic": 0.1}, "contact_angle_degrees": 0, "metal_surface_energy_J_per_m2": 1.09, "ceramic_surface_energy_mean_of_both_faces_J_per_m2": 1.98, "first_layer_above_highest_ceramic_atom_angstrom": 2.16, "first_layer_to_nearest_ceramic_atom": {"Ag–Si": {"least_angstrom": 2.48, "mean_angstrom": 2.59, "film_atoms": 4, "film_atoms_near_the_least": 3, "near_means_within_angstrom": 0.35}, "Ag–Co": {"least_angstrom": 2.82, "mean_angstrom": 3.16, "film_atoms": 4, "film_atoms_near_the_least": 3, "near_means_within_angstrom": 0.35}, "Mg–Si": {"least_angstrom": 2.7, "mean_angstrom": 2.71, "film_atoms": 4, "film_atoms_near_the_least": 4, "near_means_within_angstrom": 0.35}, "Mg–Co": {"least_angstrom": 2.75, "mean_angstrom": 2.81, "film_atoms": 4, "film_atoms_near_the_least": 4, "near_means_within_angstrom": 0.35}}, "in_the_top_angstrom_of_a_cell_of_the_bare_face": "1 Si and 1 Co", "area_angstrom2": 61.0, "film_principal_strains": [0.0091, -0.0113], "angle_as_laid_between_film_shortest_in_plane_bond_and_face_shortest_repeat_degrees": 25.3, "k_mesh": [4, 3, 1], "crystals": ["CoSi₂ is indexed in Fm-3m, with a = 5.308 Å, as DFT relaxed it. It started from the Crystallography Open Database's entry 1008148, which PET-MAD relaxed first.", "AgMg is indexed in Pm-3m, with a = 3.288 Å, as DFT relaxed it. It started from the Crystallography Open Database's entry 1509456, which PET-MAD relaxed first."], "structure_relaxed_by_PET_MAD": {"cell_angstrom": [[5.63, 3.25, 0.0], [-1.877, 9.751, 0.0], [0.0, 0.0, 27.576]], "elements": ["Si", "Si", "Si", "Si", "Si", "Co", "Co", "Co", "Co", "Co", "Si", "Si", "Si", "Si", "Si", "Si", "Si", "Si", "Si", "Si", "Co", "Co", "Co", "Co", "Co", "Si", "Si", "Si", "Si", "Si", "Si", "Si", "Si", "Si", "Si", "Co", "Co", "Co", "Co", "Co", "Si", "Si", "Si", "Si", "Si", "Mg", "Mg", "Mg", "Mg", "Ag", "Ag", "Ag", "Ag", "Mg", "Mg", "Mg", "Mg", "Ag", "Ag", "Ag", "Ag", "Mg", "Mg", "Mg", "Mg", "Ag", "Ag", "Ag", "Ag", "Mg", "Mg", "Mg", "Mg", "Ag", "Ag", "Ag", "Ag"], "positions_angstrom": [[3.758, 8.673, 5.5], [0.005, 8.673, 5.5], [3.758, 2.173, 5.5], [0.005, 2.173, 5.5], [1.881, 5.423, 5.5], [1.884, 7.591, 6.154], [3.76, 10.841, 6.154], [1.884, 1.09, 6.154], [3.76, 4.341, 6.154], [0.007, 4.341, 6.154], [0.008, 6.508, 6.939], [1.884, 9.758, 6.939], [0.008, 0.007, 6.939], [1.884, 3.257, 6.939], [3.761, 6.508, 6.939], [1.877, 7.584, 8.44], [3.753, 10.834, 8.44], [1.877, 1.084, 8.44], [3.753, 4.334, 8.44], [0.0, 4.334, 8.44], [-0.0, 6.501, 9.237], [1.877, 9.751, 9.237], [0.0, 0.0, 9.237], [1.877, 3.25, 9.237], [3.753, 6.501, 9.237], [3.754, 8.671, 10.017], [0.002, 8.666, 9.977], [3.754, 2.168, 10.0], [-0.0, 2.17, 9.979], [1.88, 5.416, 10.017], [0.012, 6.479, 11.523], [1.876, 9.747, 11.51], [3.758, 13.0, 11.493], [1.878, 3.244, 11.512], [3.745, 6.515, 11.524], [3.749, 8.687, 12.39], [0.002, 8.66, 12.275], [1.857, 11.9, 12.324], [-0.001, 2.166, 12.279], [1.896, 5.398, 12.39], [1.848, 7.589, 12.903], [3.762, 10.885, 12.873], [-0.032, 10.811, 12.923], [3.803, 4.309, 12.875], [-0.008, 4.305, 12.907], [10.632, 8.769, 14.963], [7.606, 7.15, 14.861], [5.395, 11.345, 14.962], [8.098, 12.788, 14.851], [7.515, 4.353, 15.402], [10.107, 5.85, 15.016], [7.908, 9.897, 15.192], [4.996, 8.417, 15.18], [5.98, 3.459, 17.445], [8.904, 5.147, 17.526], [6.48, 9.19, 17.465], [9.319, 10.78, 17.468], [6.304, 6.335, 17.337], [9.052, 7.969, 17.218], [6.756, 12.054, 17.333], [9.543, 13.616, 17.212], [10.494, 8.779, 19.751], [7.679, 7.154, 19.751], [5.333, 11.216, 19.751], [8.148, 12.842, 19.751], [7.444, 4.31, 19.751], [10.259, 5.935, 19.751], [7.914, 9.998, 19.751], [5.099, 8.372, 19.751], [6.037, 3.497, 22.076], [8.852, 5.122, 22.076], [6.506, 9.185, 22.076], [9.321, 10.81, 22.076], [6.272, 6.341, 22.076], [9.086, 7.966, 22.076], [6.741, 12.029, 22.076], [9.556, 13.654, 22.076]]}, "structure_relaxed_by_DFT": {"cell_angstrom": [[5.63, 3.25, 0.0], [-1.877, 9.751, 0.0], [0.0, 0.0, 27.576]], "elements": ["Si", "Si", "Si", "Si", "Si", "Co", "Co", "Co", "Co", "Co", "Si", "Si", "Si", "Si", "Si", "Si", "Si", "Si", "Si", "Si", "Co", "Co", "Co", "Co", "Co", "Si", "Si", "Si", "Si", "Si", "Si", "Si", "Si", "Si", "Si", "Co", "Co", "Co", "Co", "Co", "Si", "Si", "Si", "Si", "Si", "Mg", "Mg", "Mg", "Mg", "Ag", "Ag", "Ag", "Ag", "Mg", "Mg", "Mg", "Mg", "Ag", "Ag", "Ag", "Ag", "Mg", "Mg", "Mg", "Mg", "Ag", "Ag", "Ag", "Ag", "Mg", "Mg", "Mg", "Mg", "Ag", "Ag", "Ag", "Ag"], "positions_angstrom": [[3.758, 8.673, 5.5], [0.005, 8.673, 5.5], [3.758, 2.173, 5.5], [0.005, 2.173, 5.5], [1.881, 5.423, 5.5], [1.884, 7.591, 6.154], [3.76, 10.841, 6.154], [1.884, 1.09, 6.154], [3.76, 4.341, 6.154], [0.007, 4.341, 6.154], [0.008, 6.508, 6.939], [1.884, 9.758, 6.939], [0.008, 0.007, 6.939], [1.884, 3.257, 6.939], [3.761, 6.508, 6.939], [1.877, 7.584, 8.44], [3.753, 10.834, 8.44], [1.877, 1.084, 8.44], [3.753, 4.334, 8.44], [0.0, 4.334, 8.44], [0.0, 6.501, 9.237], [1.877, 9.751, 9.237], [0.0, 0.0, 9.237], [1.877, 3.25, 9.237], [3.753, 6.501, 9.237], [3.75, 8.669, 10.024], [-0.001, 8.666, 9.982], [3.748, 2.163, 10.012], [-0.002, 2.167, 9.984], [1.877, 5.412, 10.024], [0.004, 6.472, 11.509], [1.87, 9.747, 11.497], [3.747, 12.993, 11.486], [1.875, 3.238, 11.498], [3.735, 6.509, 11.51], [3.736, 8.682, 12.4], [0.001, 8.654, 12.291], [1.858, 11.9, 12.358], [-0.007, 2.166, 12.296], [1.885, 5.387, 12.401], [1.849, 7.574, 12.884], [3.763, 10.87, 12.856], [-0.033, 10.808, 12.869], [3.792, 4.314, 12.861], [-0.018, 4.308, 12.886], [10.598, 8.782, 14.964], [7.61, 7.156, 14.847], [5.39, 11.306, 14.963], [8.103, 12.787, 14.835], [7.505, 4.35, 15.349], [10.131, 5.863, 15.035], [7.899, 9.889, 15.181], [4.983, 8.413, 15.171], [5.981, 3.466, 17.401], [8.905, 5.154, 17.482], [6.471, 9.206, 17.427], [9.323, 10.774, 17.43], [6.325, 6.35, 17.302], [9.045, 7.975, 17.223], [6.773, 12.072, 17.3], [9.539, 13.618, 17.218], [10.501, 8.781, 19.706], [7.686, 7.156, 19.706], [5.341, 11.219, 19.706], [8.156, 12.844, 19.706], [7.452, 4.312, 19.706], [10.267, 5.937, 19.706], [7.921, 10.0, 19.706], [5.106, 8.375, 19.706], [6.044, 3.499, 22.031], [8.859, 5.124, 22.031], [6.514, 9.187, 22.031], [9.328, 10.812, 22.031], [6.279, 6.343, 22.031], [9.094, 7.968, 22.031], [6.748, 12.031, 22.031], [9.563, 13.656, 22.031]]}, "work_of_adhesion_is_capped": "The calculated work to part is larger than the metal's own work of cohesion, so the work of adhesion is the latter. The work to part is the interface's, and a margin of under about 0.1 J/m² doesn't settle which would break first.", "run_times": ["search of a film's placings with PET-MAD (77 atoms): 61 s on 16 vCPUs (AMD EPYC).", "r²SCAN+rVV10 relaxation of a slab, 5 runs (32 to 77 atoms): 26 to 138 s each on 16 vCPUs (AMD EPYC, Intel Xeon)."]}